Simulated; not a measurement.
{"formula": "BiCuOSe", "space_group": "P4/nmm", "property": "the gap and the moments in a hybrid functional", "method": {"name": "a hybrid functional, starting from the crystal as relaxed in r²SCAN", "program": "dft", "settings": {"hybrid": "r2SCANh"}, "run_in": "r²SCANh", "as_run": ["The DFT code calculated the crystal as relaxed in r²SCAN, with no atom moved, in r²SCANh, which has 10% exact exchange at every range, with the rest of exchange and correlation from r²SCAN."], "in_general": "Bands and any moments are made self-consistent in the hybrid from the ground state's magnetic order, with atoms held and without spin–orbit coupling. The less a crystal screens, the more exact exchange it needs. In our tests against 125 nonmagnetic solids' measured gaps, HSE06 was mostly nearer where PBE0 gave under 5 eV, which averaged 0.5 too wide. PBE0 was nearer above. Beyond 6.5 eV both fell short. The DFT code gives the levels and the moments, and our own scripts find the band edges among them.", "caveats": ["Spin–orbit coupling, which is left out, may narrow or close this gap. In our tests on 266 insulators with bismuth, pooled over methods from PBE and r²SCAN to hybrids and G₀W₀, it took 0.45 eV off the gap in the median, and up to 1.7."]}, "notes": ["The DFT code calculated the crystal as relaxed in r²SCAN, with no atom moved, in r²SCANh, which has 10% exact exchange at every range, with the rest of exchange and correlation from r²SCAN."], "values": {"band_gap_by_r²SCANh_in_eV": 1.11}, "structure": {"origin_choice": 2, "cell": {"a": 3.916, "c": 9.035}, "sites": [["Bi", "2c", 0.25, 0.25, 0.3612], ["Cu", "2a", 0.75, 0.25, 0], ["O", "2b", 0.75, 0.25, 0.5], ["Se", "2c", 0.25, 0.25, 0.8276]], "relaxed_in": "r²SCAN", "starting_structure": "a calculated one from the Materials Project"}, "notes_on_the_results": {"notes": ["Band gap (r²SCANh): 1.11 eV, indirect, from a point near k = (0.19, 0.17, 0.01) to Γ. The least direct gap is 1.21 eV, at Z. Spin–orbit coupling, which is left out, may narrow or close this gap. In our tests on 266 insulators with bismuth, pooled over methods from PBE and r²SCAN to hybrids and G₀W₀, it took 0.45 eV off the gap in the median, and up to 1.7. r²SCAN's own gap is 0.56 eV, from a point near k = (0.19, 0.17, 0.01) to Z, and its least direct gap is 0.63 eV. Here k is in the reciprocal axes of the conventional cell."]}, "run_times": {"this_calculation": ["r²SCANh single point (8 atoms, 147 k-points): 13 s on 16 vCPUs (Intel Xeon).", "r²SCANh single point with band energies (8 atoms, 147 k-points, bands at 8 k-points): 25 s on 16 vCPUs (Intel Xeon).", "Together these used 10 vCPU-minutes."]}}